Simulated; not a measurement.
{"formula": "LaNiSi2", "space_group": "Cmcm", "property": "surface energy and work function", "of": {"face": "(0 1 0)", "terminations": ["Ni, with 2 Si at 1.13 Å beneath it as cut", "La, with Si at 1.11 Å beneath it as cut"]}, "method": {"name": "r²SCAN on a slab", "program": "dft", "known_error": "In our r²SCAN tests, work functions were 0.2 eV too low on average and up to 0.7 (37 faces of 16 crystals), and five elements' mean surface energies within 21% of measurement; compounds' are untested."}, "notes": ["The slab has no spin, so any moment that Ni would take up at the face is left out.", "The surface stress is rough: in our test on one face of a metal, it went from 0.8 to 1.9 N/m with the mesh and the thickness.", "The slab's two sides differ, so its energy and stress are their means, and any pair of numbers is in the order of the terminations.", "The slab is bare and stoichiometric. A learned potential (PET-OMat) chose its cut and starting positions, from which r²SCAN relaxed it, with its middle held. A reconstruction may have been missed, and no other thickness was tried."], "values": {"mean_surface_energy_J_per_m2": 1.76, "work_function_eV": [4.76, 2.31], "mean_tensile_surface_stress_averaged_over_directions_N_per_m": 1.8, "outer_atoms_move_out_from_slab_middle_A": [{"Ni": -0.11}, {"La": -0.21}]}, "structure": {"cell": {"a": 4.229, "b": 16.627, "c": 4.095}, "sites": [["La", "4c", 0, 0.108, 0.25], ["Ni", "4c", 0, 0.3177, 0.25], ["Si", "4c", 0, 0.4591, 0.25], ["Si", "4c", 0, 0.75, 0.25]], "relaxed_in": "r²SCAN", "starting_structure": "a calculated one from the Materials Project", "slab": {"atoms": 16, "thickness_A": 16.6, "surface_cell": {"a": 4.1, "b": 4.23, "gamma": 90.0}}}, "ground_state": {"method": "r²SCAN", "program": "dft", "energy_above_hull_meV_per_atom": 0, "magnetic_order": "none"}, "notes_on_the_results": {"notes": ["The cut breaks 23.1 La–Ni (3.19 Å), 23.1 La–Si (3.13 to 3.17 Å) and 5.8 Ni–Si (2.35 Å) bonds per nm², for the two new faces together.", "Another cut of this face gives 1.64 J/m², as the mean of its two sides."]}, "run_times": {"this_property": ["The learned potential PET-OMat, first guess at the structure, which DFT may not use (8 atoms): 8 s on 4 vCPUs (Intel Xeon).", "The learned potential PET-OMat, screening and relaxations of candidate slabs, 4 runs (at most 112 atoms): from 19 s (1 face) to 2.7 min (13 faces) on 16 vCPUs, summing to 4.0 min.", "r²SCAN relaxation in a fixed cell, 4 runs (cell with vacuum): from 23 s (16 atoms, 81 k-points, 5 steps) to 45 s (32 atoms, 49 k-points, 6 steps) on 16 vCPUs (AMD EPYC), summing to 2.1 min.", "r²SCAN single point, 8 runs: from 21 s (8 atoms, 1,456 k-points) to 41 s (32 atoms, 100 k-points, cell with vacuum) on 16 vCPUs (AMD EPYC), summing to 3.8 min.", "Together these used 2.7 vCPU-hours.", "These runs were for 4 cuts of its faces together."]}}